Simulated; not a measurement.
{"formula": "Rb2MnCl5", "space_group": "I4mm", "property": "band gap and magnetic moments under pressure", "method": {"name": "r²SCAN+U+rVV10 (U = 1.7 eV on Mn), from cells of slightly less and more volume with the shape and atoms relaxed, at 0 K", "program": "dft", "known_error": "In our tests of r²SCAN on nine mostly stiff crystals without moments, the gap's dE/d ln V was on average 1.0 eV from the measured one and its dE/dP 7 meV per GPa, though a soft crystal's error per GPa can be many times that, and those tests say nothing of a magnet's slopes."}, "notes": ["The remaining notes are on the crystal's structure and ground state.", "In our tests on five chlorides and bromides, the gap in r²SCAN with a U was up to 1.5 eV too narrow.", "r²SCAN+U+rVV10 can choose the wrong magnetic order, or give one to a crystal that really has none."], "caution": "Some of these results are doubtful; see the notes after them.", "structure": {"cell": {"a": 7.118, "c": 9.364}, "sites": [["Rb", "4b", 0, 0.5, 0], ["Mn", "2a", 0, 0, 0.2184], ["Cl", "2a", 0, 0, 0.9679], ["Cl", "8c", 0.226, 0.226, 0.2554]], "relaxed_in": "r²SCAN+U+rVV10 (U = 1.7 eV on Mn)", "starting_structure": "a calculated one from the Alexandria database"}, "values": {"gap_slope_with_pressure_meV_per_GPa": -28.6, "gap_slope_with_log_volume_eV": 0.47, "least_direct_gap_slope_with_log_volume_eV": -0.03, "log_moment_slope_with_log_volume": 0.07, "hydrostatic_bulk_modulus_GPa": 16.5}, "ground_state": {"method": "r²SCAN+U+rVV10", "program": "dft", "energy_above_hull_meV_per_atom": 34, "band_gap_eV": 0.86, "magnetic_order": "ferromagnetic"}, "notes_on_the_results": {"notes": ["With 2% less and more volume (steps of 0.02 in ln V), and the shape and atoms relaxed, in the same magnetic order, the pressure changes by +0.35 and −0.31 GPa, which is a bulk modulus of 16.5 GPa. Each 1% of volume changes a by 0.35% and c by 0.29%.", "The r²SCAN+U+rVV10 gap changes by −10 meV when squeezed and by +9 meV when stretched, so dE/d ln V is 0.47 eV and dE/dP is −28.6 meV per GPa.", "The least direct gap changes by +1 meV when squeezed and by 0 meV when stretched, so its dE/d ln V is −0.03 eV and its dE/dP is 1.6 meV per GPa.", "The integral of the spin density's size, which is 0.58 μB per atom, changes by −0.14% when squeezed and by +0.13% when stretched, so d ln m/d ln V is 0.07. The net moment doesn't change.", "A slope of under 1 eV in the volume is within the method's error, so even its sign is unsure."]}, "run_times": {"this_property": ["r²SCAN+U+rVV10 relaxation in a fixed cell, 5 runs (8 atoms, 192 k-points, spin-polarised): from 10 s (4 steps) to 22 s (3 steps) on 16 vCPUs, summing to 71 s.", "r²SCAN+U+rVV10 single point with band energies, 3 runs (8 atoms, 192 k-points, spin-polarised): from 5 s (bands at 27 k-points) to 22 s (bands at 34 k-points) on 16 vCPUs, summing to 38 s.", "Together these used 29 vCPU-minutes."]}}